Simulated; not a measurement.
{"material": "amorphous Si₆₂Al₂₈Mg₁₀ oxide", "family": "silicate glasses and oxynitrides", "design": {"base": "Si", "second": "Mg", "second_percent": 10, "third": "Al", "third_percent": 28, "fourth": null, "fourth_percent": 0, "nitrogen": 0}, "nominal_atomic_percent": {"Al": 10.14, "Mg": 3.62, "O": 63.77, "Si": 22.46}, "method": "The learned potential PET-MAD-S 1.6 cooled 6 melts of about 99 atoms (starting temperature 4000 to 4200 K) at 88 to 93 K/ps, with its pressure corrected to DFT's, to 45% of their starting temperature, and then to 300 K in a few ps. r²SCAN+rVV10 then relaxed each glass's atoms and volume at 0 K. Springs kept the hot anions from pairing. So fast a quench leaves more disorder than a real glass has, and the composition may really crystallise or unmix. VASP then calculated the cells in r²SCAN+rVV10 at one k-point, without spin. A cell counts as relaxed if no force is over 0.15 eV/Å. A learned potential proposes how the ions follow a strain or a field, and directions in which it slides are pinned. That can leave one cell's modulus a fifth too high. The moduli are Voigt's averages, an upper bound. Neighbours are counted within 1.32 times the cation's usual distance to its three nearest anions, and their means are over the cations. The mean bond length averages each kind of bond's median. The formation energy is from the elements' crystals and molecules, whose runs had their own cutoff and k-meshes, with no correction. The electrons' responses are plain r²SCAN's. The spectrum is of independent electrons on a finer mesh, with the empty bands raised by HSE06's shift. Tauc's line is fitted where α is 30,000 to 200,000 per cm, and no gap is given where it ends well below the cells' lowest transitions. The index is at 633 nm, from ε∞ in a finite field, with that spectrum's dispersion.", "check_against_measurements": {"summary": "Against measurements on dense films and bulk glasses of oxides and oxynitrides, this method's mean error, and its root-mean-square error in a change, were: density 1% low and 5% (45 cases); Young's modulus 18% low and 21% (29 cases); index 1% high and 3% (34 cases); dielectric constant κ 3% low and 37% (76 cases); Tauc gap 13% low and 23% (31 cases, and 1 with no value). Over amorphous materials of all sorts, they were 1% high and 2% for 50 bond lengths, and 1% high and 13% for 53 coordination numbers. No formation energy or thermal conductivity was compared.", "properties": {"density": {"bar": "met", "least_change_taken_as_resolved": "12%"}, "Young's modulus": {"bar": "missed, with an error in a change of 21% (23% among films), against a bar of 11% and 64% for predicting no change", "least_change_taken_as_resolved": "26%"}, "refractive index": {"bar": "missed, with an error in a change of 4.1% among films, against a bar of 3.5% and 19% for predicting no change", "least_change_taken_as_resolved": "7%"}, "dielectric constant κ": {"bar": "missed, with an error in a change of 37% (45% among films), against a bar of 15% and 90% for predicting no change", "least_change_taken_as_resolved": "57%"}, "Tauc gap": {"bar": "missed, with an error in a change of 23%, against a bar of 9% and 39% for predicting no change", "least_change_taken_as_resolved": "26%"}, "mean bond length": {"bar": "missed, with an error in a change of 2.7% among films, against a bar of 2% and 22% for predicting no change", "least_change_taken_as_resolved": "4%"}, "mean coordination number": {"bar": "missed, with an error in a change of 13% (15% among films), against a bar of 10% and 69% for predicting no change", "least_change_taken_as_resolved": "17%"}}}, "density_g_per_cm3": {"mean": 2.533, "standard_error": 0.086, "cells": 6}, "youngs_modulus_gpa": {"mean": 83.045, "standard_error": 7.112, "cells": 6}, "refractive_index": {"mean": 1.549, "standard_error": 0.025, "cells": 4}, "static_dielectric_constant": {"mean": 5.707, "standard_error": 0.347, "cells": 4}, "tauc_gap_ev": {"mean": 6.382, "standard_error": 0.039, "cells": 4}, "mean_coordination": {"mean": 4.181, "standard_error": 0.028, "cells": 6}, "mean_bond_length_angstrom": {"mean": 1.723, "standard_error": 0.003, "cells": 6}, "formation_energy_ev_per_atom": {"mean": -3.003, "standard_error": 0.005, "cells": 6}, "reuss_lower_bound_on_youngs_modulus_gpa": 73.39, "neighbours": {"Al": {"O": {"number": 4.3, "median_distance_angstrom": 1.783}}, "Mg": {"O": {"number": 4.909, "median_distance_angstrom": 2.073}}, "O": {"Al": {"number": 0.683, "median_distance_angstrom": 1.783}, "Mg": {"number": 0.286, "median_distance_angstrom": 2.073}, "Si": {"number": 1.41, "median_distance_angstrom": 1.623}}, "Si": {"O": {"number": 4.008, "median_distance_angstrom": 1.623}}}, "spectrum": {"note": "Near and below the gap it includes the defect states that so fast a quench leaves.", "photon_energy_ev": [5.4, 5.9, 6.4, 6.9, 7.4, 7.9, 8.4, 8.9, 9.4], "epsilon_2": [0.0, 0.004, 0.022, 0.069, 0.157, 0.279, 0.436, 0.639, 0.842]}, "notes_on_the_results": {"remarks": ["HSE06's highest filled and lowest empty levels at Γ, which may be a defect's, lie 5.69, 5.97, 5.88, 5.53 eV apart in the cells. It puts the six levels on each side of the gap 1.15 eV further apart, on average, than r²SCAN does.", "Tauc's line is fitted to the cells' mean r²SCAN spectrum of independent electrons, raised by that much, where α is 30,000 to 200,000 cm⁻¹. α first reaches 10,000 cm⁻¹ at 6.85 eV and 100,000 cm⁻¹ at 8.40 eV.", "The cells' own indices are 1.486, 1.586, 1.591, 1.529, and those cells' mean density is 2.581 g/cm³."]}, "run_times": ["melt and quench on the learned potential PET-MAD-S 1.6 (with VASP's single points, to correct its pressure), 6 runs (97 to 100 atoms): 4,605 to 7,451 s each on 4 vCPUs (AMD EPYC).", "r²SCAN+rVV10 relaxation in VASP, 6 runs (97 to 100 atoms): 193 to 516 s each on 16 vCPUs (AMD EPYC, Intel Xeon).", "r²SCAN response to a field in VASP, 4 runs (99 to 100 atoms): 630 to 1,419 s each on 16 vCPUs (AMD EPYC, Intel Xeon).", "r²SCAN response to a field in VASP (again, by damped steps, as the Born charges had missed their sum rule), 2 runs (99 atoms): 1,559 to 1,832 s each on 16 vCPUs (AMD EPYC).", "r²SCAN+rVV10 force constants in VASP, 4 runs (99 to 100 atoms): 534 to 921 s each on 16 vCPUs (AMD EPYC).", "r²SCAN+rVV10 elastic constants in VASP, 6 runs (97 to 100 atoms): 649 to 1,152 s each on 16 vCPUs (AMD EPYC, Intel Xeon).", "HSE06 levels in VASP, 4 runs (99 to 100 atoms): 140 to 212 s each on 16 vCPUs (AMD EPYC).", "r²SCAN optical spectrum in VASP, 4 runs (99 to 100 atoms): 348 to 757 s each on 16 vCPUs (AMD EPYC, Intel Xeon)."]}